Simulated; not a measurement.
{"reaction": "[VO(OH)₃] + H₄SiO₄ ⇌ [VO(H₃SiO₄)(OH)₂] + H₂O", "what": "Exchange of hydroxide, oxide or water for H₄SiO₄, to give V(V) with 1 × silicate, at a net charge of 0", "ligand": {"name": "silicate", "as_a_neutral_molecule": "H₄SiO₄", "SMILES_without_its_movable_protons,_and_with_its_donors_numbered": "[O-:1][Si]([O-:2])([O-:3])[O-:4]"}, "about": "An equilibrium in water at 25 °C and infinite dilution, of the sort that decides what wet etches, cleans and polishes dissolve and keep in solution. A complex here has one central atom, and is given in its lowest form found, with whatever number of bound waters that has. Ions and ligands are crossed to fill series, so many of these species would really precipitate, polymerise or react further, or form too slowly to be seen, and none of that is considered.", "series": ["Exchange of hydroxide, oxide or water for H₄SiO₄, to give M(V) with 1 × silicate, at a net charge of 0", "Exchange of hydroxide, oxide or water for L, with a charge of 0, to give V(V) with 1 × L, at a net charge of 0", "Exchange of hydroxide, oxide or water for H₄SiO₄, to give V(V) with n × silicate, at a net charge of 0", "Exchange of hydroxide, oxide or water for H₄SiO₄, to give V(V) with 1 × silicate, at a net charge of q"], "method": {"solvent": "There are two models of the water, both inside a continuum. The fuller one gives each solute 12 explicit outer waters, beyond any that are bound to its centre. The other has no outer waters. The continuum has no hydrogen bonds, and hydrates small or highly charged ions too weakly, so without outer waters a reaction that neutralises charge is often too favourable by many powers of ten.", "structures": "The learned potential OrbMol-v2, with a cheap continuum and corrections from DFT, searched the number of bound waters, the donors, the protons' places, the shape and the conformation. The lowest forms were then relaxed in B3LYP-D4 by PySCF, in C-PCM water with SMD's radii, with def2-SVP on H to F, def2-TZVP on heavier atoms (less the main groups' f functions), and diffuse functions on N, chalcogens and halogens. They were ranked by their free energy in ωB97M-V, the main method, less 8 kJ/mol for each bound water, which is our estimate of its gain from outer waters. The lowest was given outer waters, as were any close second and any likely form with one or two more bound waters, which may last only among outer ones. The lowest of those was then taken, by that method and the potential's vibrations, or by DFT's own where those were in doubt. It's used in every method. The model with no outer waters uses the form from which that cluster was begun, which needn't be its own lowest. Except under its clusters, a species is described below as it is with no outer waters.", "outer_waters": "The learned potential searched about 250 arrangements of the outer waters on that form, and B3LYP-D4 relaxed the whole of the likeliest cluster in which the solute keeps its protons and ligands. Its vibrations are from one-sided differences of DFT's forces, less the potential's estimate of their anharmonic error. A solute X has the chemical potential of X(H₂O)₁₂, less that of (H₂O)₁₂ at a twelfth of the liquid's concentration. One minimum so stands for the liquid's many arrangements. Bound waters may come off as it relaxes, which leaves more than 12 outer ones, and those further ones are subtracted at water's own chemical potential. The solute's conformation isn't searched again among the waters, so it may keep an inner hydrogen bond that they would really open. A free ligand, or an ion with only water's ligands, usually has the mean of two or three independent searches. Any CCSD(T) value with outer waters is ωB97M-V's, plus what CCSD(T) changes in the reaction without them, in which each proton is for this counted as H₃O⁺ less H₂O. There is none if a species has another form among the waters.", "free_energies": "All methods share the terms for nuclear motion: a rigid rotor with B3LYP-D4's unscaled harmonic vibrations, from differences of its forces, with Grimme's free-rotor entropy for modes under about 100 cm⁻¹. Small imaginary wavenumbers, which waters' nearly free turns often give, count as real. The terms include the spin's multiplicity and the symmetry number, which for a complex and its clusters is that of its donors on the nearest ideal polyhedron, halved if it's chiral and its ligand isn't. A linear complex has the whole molecule's, if that is larger. Other forms, conformers and orbital degeneracy aren't counted. Solutes are at 1 mol/L, and water is the pure liquid.", "stand_ins": "So it searched again, with a closed-shell element standing in for the centre, for the outer waters of [VO(OH)₃], and for the outer waters of [VO(H₃SiO₄)(OH)₂]. DFT relaxed both results with the real element, and the second was taken if it was clearly lower or a new form.", "energies": "Final energies are single points by PySCF, in the def2-TZVPD basis with density fitting, in SMD's continuum of water at 25 °C, with SMD18's radii for Br and I and at least 2 Å for each metal. Elements past Kr have def2's scalar-relativistic core potentials, and there is no other relativity, no spin–orbit coupling and no counterpoise correction. The second continuum is C-PCM, with 1.2 times the van der Waals radii (1.32 Å for H, and at least 2.4 Å for metals) and no surface tensions. The values in a vacuum are on the same structures. There most ions with two or more negative charges don't bind their last electrons, which only the basis holds in. CCSD(T) is a composite estimate of its basis limit in a vacuum, with ωB97M-V's solvation energy added: Hartree–Fock in quadruple zeta, MP2's correlation extrapolated from triple and quadruple zeta (both by PySCF), and Psi4's DLPNO-CCSD(T) less its local MP2 in triple zeta, with its normal cut-offs, but for a tight one on pairs and looser ones on triples. The bases are jun-cc-pV(n+d)Z for H, B to F and Al to Cl, cc-pwCVnZ for the d block, and aug-cc-pwCVnZ less its highest diffuse shell for the heavier p block, with core potentials from Cu on. The d block's outer cores and the heavier p block's d shells are correlated, and other cores are frozen. On 14 small reactions of ours, the local approximation was 0.014 eV (0.6% of their mean size) from canonical CCSD(T) on average, and at most 0.04 eV (3%), and bound every complex a little too weakly. The local approximation can err more for a metal's oxo ions than for other species. On seven such reactions it was within 0.04 eV of canonical CCSD(T) for four, and off by 1.0, 2.2 and 2.3 powers of ten for the rest, the last being for HMnO₄'s pKa with no outer waters, which it puts at −2.0 against the canonical −4.3 (about 50% off).", "water": "With outer waters, a water molecule's chemical potential is the step from (H₂O)₁₂ to (H₂O)₁₃, by the means of about 16 searches of each. Without them, it's that of one molecule in the continuum, at 55.34 mol/L.", "properties": "Charges, spins and Wiberg's bond orders are of ωB97M-V's orbitals in SMD, in intrinsic atomic orbitals that are built on the free atoms' Hartree–Fock orbitals. The frontier levels are that calculation's too, where the lowest empty one is often a diffuse state, and the dipole is about the centre of mass.", "tests": "Of 464 species that were searched again with twice the starts, 13 came out over 14 kJ/mol lower with outer waters, which is 2.5 powers of ten in a constant, and 13 as much higher. The largest fall was 25 kJ/mol. Of 925 searches of outer waters on ions that had several, 1 ended over 25 kJ/mol above their middle one, or the lower of two. Such a stray is left out, but wouldn't be noticed in a complex with a ligand, which nearly always has only one. In 189 reactions with no outer waters, ωB97M-V/def2-QZVPPD was 2.9 kJ/mol from the main method on average (4.2% of their free energies' mean size). In 189 reactions with no outer waters, ωB97M-V by Psi4 was 0.9 kJ/mol from the main method on average (1.3% of their free energies' mean size).", "runs": "The runs below include those on rival forms, whose warnings needn't apply to the forms that are used."}, "doubts": ["Some of these results are doubtful; see the notes after them."], "results": [{"model": "with 12 outer waters", "equation": "[VO(OH)₃] + H₄SiO₄ ⇌ [VO(H₃SiO₄)(OH)₂] + H₂O", "known_error": "We found too few measured constants of this sort to check it. As a rough guide, this is the check of our binding constants. Against 553 binding constants that were measured, or follow from measured constants, ωB97M-V's values with 12 outer waters were 2.5 powers of ten off on average (50% of their mean size), with a mean error of +1.8.", "scatter": "Independent searches of one solute's outer waters scatter by about 6 kJ/mol, which here is a standard deviation of about 1.4 in the value.", "log₁₀ K of exchange": {"ωB97M-V": 2.5, "PBE0-D3(BJ)": 2.7, "r²SCAN-D4": 2.0, "CCSD(T)": 3.7}, "agreement": "The 4 methods agree in sign, and span 1.7, or 68% of ωB97M-V's value. They share the structures and the model of the water, whose errors aren't in that spread."}, {"model": "with no outer waters", "equation": "[VO(OH)₃] + H₄SiO₄ ⇌ [VO(H₃SiO₄)(OH)₂] + H₂O", "known_error": "We found too few measured constants of this sort to check it. As a rough guide, this is the check of our binding constants. Against 553 binding constants that were measured, or follow from measured constants, ωB97M-V's values with no outer waters were 9.3 powers of ten off on average (185% of their mean size), with a mean error of +9.3.", "log₁₀ K of exchange": {"ωB97M-V": -0.1, "PBE0-D3(BJ)": 0.1, "r²SCAN-D4": -0.2, "LC-ωPBE-D3(BJ)": 0.2, "CCSD(T)": 1.1}, "agreement": "The 5 methods differ in sign, and span 1.3. They share the structures and the model of the water, whose errors aren't in that spread.", "in_another_continuum": {"ωB97M-V in C-PCM": 0.0}}], "free_energy's_parts_kJ_per_mol": {"ωB97M-V energy in a vacuum": -7.1, "ωB97M-V SMD solvation": -8.1, "B3LYP-D4 nuclear motion, with spin and symmetry": 16.0, "total with no outer waters": 0.8, "ωB97M-V change to the model with outer waters": -15.0, "total with 12 outer waters": -14.2}, "species": [{"species": "[VO(OH)₃]", "spin": "singlet", "coordination_number": 4, "shape": "tetrahedral", "bonds_to_the_centre": [{"donor": "O", "B3LYP-D4_lengths_Å": [1.574], "ωB97M-V_bond_orders": [2.01]}, {"donor": "OH", "B3LYP-D4_lengths_Å": [1.775, 1.775, 1.775], "ωB97M-V_bond_orders": [0.94, 0.94, 0.94]}], "ωB97M-V_charges_e": {"V": 1.52, "OH, on average": -0.34, "O": -0.51}, "most_positive_proton": {"on": "O", "ωB97M-V_charge_e": 0.428, "B3LYP-D4_bond_length_Å": 0.973}, "ωB97M-V_levels_eV": {"highest filled": -11.411, "lowest empty": -0.117}, "ωB97M-V_dipole_D": 2.32, "ωB97M-V_SMD_solvation_energy_kJ_per_mol": -60.7, "CCSD_T1_diagnostic": 0.0321, "B3LYP-D4_zero_point_energy_kJ_per_mol": 111.6, "symmetry_number": 3, "searched": {"relaxations by the learned potential": 264, "constitutions ranked by DFT": 13, "forms that DFT began to relax": 6}, "other_forms": [{"form": "[VO(OH)₃(H₂O)]", "spin": "singlet", "shape": "trigonal bipyramidal", "donors": {"OH": 3, "O": 1, "H₂O": 1}, "free_energy_above_it_with_no_outer_waters_kJ_per_mol": {"ωB97M-V": 16.4, "PBE0-D3(BJ)": 20.6, "r²SCAN-D4": 14.8, "LC-ωPBE-D3(BJ)": 21.4}}], "its_clusters_with_outer_waters": [{"hydrogen_bonds_given_to_the_outer_waters": 3, "hydrogen_bonds_taken_from_them": 4, "ωB97M-V_charge_on_them_e": 0.18, "B3LYP-D4_bonds_to_the_centre_Å": {"O": [1.592], "OH": [1.748, 1.755, 1.789]}, "ωB97M-V_chemical_potential_less_that_with_no_outer_waters_kJ_per_mol": 8.9}, {"hydrogen_bonds_given_to_the_outer_waters": 3, "hydrogen_bonds_taken_from_them": 4, "ωB97M-V_charge_on_them_e": 0.18, "B3LYP-D4_bonds_to_the_centre_Å": {"O": [1.594], "OH": [1.754, 1.756, 1.773]}, "ωB97M-V_chemical_potential_less_that_with_no_outer_waters_kJ_per_mol": 7.7}]}, {"species": "H₄SiO₄", "spin": "singlet", "the_ligands'_movable_protons_are_on": {"O": 4}, "most_positive_proton": {"on": "O", "ωB97M-V_charge_e": 0.428, "B3LYP-D4_bond_length_Å": 0.969}, "ωB97M-V_most_negative_donor's_charge_e": -0.92, "ωB97M-V_levels_eV": {"highest filled": -11.719, "lowest empty": 0.585}, "ωB97M-V_dipole_D": 0.04, "ωB97M-V_SMD_solvation_energy_kJ_per_mol": -61.8, "CCSD_T1_diagnostic": 0.011, "B3LYP-D4_zero_point_energy_kJ_per_mol": 146.7, "symmetry_number": 2, "searched": {"relaxations by the learned potential": 176, "constitutions ranked by DFT": 1, "forms that DFT began to relax": 5}, "its_clusters_with_outer_waters": [{"hydrogen_bonds_given_to_the_outer_waters": 4, "hydrogen_bonds_taken_from_them": 5, "ωB97M-V_charge_on_them_e": 0.13, "ωB97M-V_chemical_potential_less_that_with_no_outer_waters_kJ_per_mol": 3.9}, {"hydrogen_bonds_given_to_the_outer_waters": 4, "hydrogen_bonds_taken_from_them": 5, "ωB97M-V_charge_on_them_e": 0.13, "ωB97M-V_chemical_potential_less_that_with_no_outer_waters_kJ_per_mol": 3.7}, {"hydrogen_bonds_given_to_the_outer_waters": 4, "hydrogen_bonds_taken_from_them": 5, "ωB97M-V_charge_on_them_e": 0.12, "ωB97M-V_chemical_potential_less_that_with_no_outer_waters_kJ_per_mol": 6.5}]}, {"species": "[VO(H₃SiO₄)(OH)₂]", "spin": "singlet", "coordination_number": 4, "shape": "tetrahedral", "bonds_to_the_centre": [{"donor": "O of H₃SiO₄", "B3LYP-D4_lengths_Å": [1.775], "ωB97M-V_bond_orders": [0.84]}, {"donor": "O", "B3LYP-D4_lengths_Å": [1.574], "ωB97M-V_bond_orders": [2.01]}, {"donor": "OH", "B3LYP-D4_lengths_Å": [1.768, 1.768], "ωB97M-V_bond_orders": [0.97, 0.97]}], "ωB97M-V_charges_e": {"V": 1.52, "H₃SiO₄": -0.4, "OH, on average": -0.31, "O": -0.5}, "the_ligands'_movable_protons_are_on": {"O": 3}, "most_positive_proton": {"on": "O", "ωB97M-V_charge_e": 0.431, "B3LYP-D4_bond_length_Å": 0.974}, "ωB97M-V_levels_eV": {"highest filled": -11.484, "lowest empty": -0.313}, "ωB97M-V_dipole_D": 2.35, "ωB97M-V_SMD_solvation_energy_kJ_per_mol": -99.8, "CCSD_T1_diagnostic": 0.0264, "B3LYP-D4_zero_point_energy_kJ_per_mol": 201.6, "symmetry_number": 1, "searched": {"relaxations by the learned potential": 220, "constitutions ranked by DFT": 26, "forms that DFT began to relax": 9}, "other_forms": [{"form": "[VO₂(H₃SiO₄)(H₂O)₃]", "spin": "singlet", "shape": "octahedral", "donors": {"O of H₃SiO₄": 1, "H₂O": 3, "O": 2}, "the_ligands'_movable_protons_are_on": {"O": 3}, "free_energy_above_it_with_no_outer_waters_kJ_per_mol": {"ωB97M-V": 36.4, "PBE0-D3(BJ)": 46.5, "r²SCAN-D4": 34.5, "LC-ωPBE-D3(BJ)": 43.8}}], "B3LYP-D4_harmonic_wavenumbers_cm⁻¹": "20 43 62 167 175 183 201 231 240 251 270 287 313 323 330 358 388 398 536 641 682 733 776 777 788 800 884 918 943 982 1075 3748 3753 3801 3806 3811", "B3LYP-D4_atoms_Å": "V 0.000 0.000 0.000; O -0.030 1.973 -3.184; Si -0.382 2.747 -1.791; O -0.226 1.660 -0.587; O 0.666 3.943 -1.406; O -1.913 3.303 -1.928; O 1.446 -0.066 1.015; O 0.163 -0.978 -1.223; O -1.405 -0.475 0.962; H -0.178 2.419 -4.031; H 0.690 4.744 -1.951; H -2.259 3.907 -1.253; H 2.215 -0.612 0.769; H -1.980 -1.212 0.690", "forms_compared_with_outer_waters": {"about": "Each is from its own search, and as DFT left it. Their free energies are by ωB97M-V and the learned potential's vibrations, and are unsure by about 10 kJ/mol. ", "forms": [{"form": "[VO(H₃SiO₄)(OH)₂]", "spin": "singlet", "shape": "tetrahedral", "donors": {"O of H₃SiO₄": 1, "OH": 2, "O": 1}, "the_ligands'_movable_protons_are_on": {"O": 3}, "free_energy_kJ_per_mol": 0}, {"form": "[VO₂(H₃SiO₄)(H₂O)₃]", "spin": "singlet", "shape": "octahedral", "donors": {"O of H₃SiO₄": 1, "H₂O": 3, "O": 2}, "the_ligands'_movable_protons_are_on": {"O": 3}, "free_energy_kJ_per_mol": 14}]}, "its_clusters_with_outer_waters": [{"hydrogen_bonds_given_to_the_outer_waters": 5, "hydrogen_bonds_taken_from_them": 4, "ωB97M-V_charge_on_them_e": 0.33, "B3LYP-D4_bonds_to_the_centre_Å": {"O of H₃SiO₄": [1.792], "O": [1.595], "OH": [1.744, 1.744]}, "ωB97M-V_chemical_potential_less_that_with_no_outer_waters_kJ_per_mol": -11.0}], "the_first_cluster's_B3LYP-D4_atoms_Å": "V 0.000 0.000 0.000; O 0.395 2.566 -2.706; Si -0.159 2.949 -1.221; O 0.273 1.763 -0.170; O 0.514 4.324 -0.670; O -1.794 3.078 -1.272; O 1.537 -0.822 0.068; O -0.817 -0.477 -1.285; O -0.928 -0.324 1.440; H -0.218 2.333 -3.472; H 0.238 5.142 -1.166; H -2.236 3.838 -0.767; H 1.954 -1.163 -0.797; H -1.931 -0.493 1.357; O -3.237 3.406 -3.593; H -2.724 3.242 -2.768; H -3.909 2.693 -3.593; O -5.294 3.476 0.372; H -6.055 3.672 -0.196; H -4.885 2.664 -0.017; O -1.155 1.945 -4.729; H -1.925 2.524 -4.528; H -1.475 1.045 -4.493; O -3.075 5.036 -0.130; H -3.933 4.585 0.063; H -3.224 5.544 -0.957; O -4.537 0.900 -3.311; H -3.769 0.325 -3.545; H -5.329 0.424 -3.601; O 2.618 1.015 -3.212; H 1.823 1.567 -3.019; H 2.755 1.097 -4.168; O -3.898 1.341 -0.670; H -4.227 1.115 -1.573; H -3.066 1.836 -0.838; O -3.478 -0.671 1.081; H -3.682 0.055 0.433; H -4.002 -0.467 1.871; O 2.538 -1.506 -2.229; H 3.455 -1.818 -2.172; H 2.590 -0.605 -2.645; O -2.168 -0.439 -3.739; H -2.100 -1.300 -4.178; H -1.700 -0.537 -2.881; O -3.075 6.034 -2.731; H -3.287 5.184 -3.181; H -3.581 6.720 -3.190; O -0.394 6.429 -2.091; H 0.102 6.548 -2.915; H -1.330 6.294 -2.373"}], "notes_on_the_results": {"doubts": ["[VO(OH)₃]: CCSD's T1 diagnostic is large, at 0.032, so CCSD(T) is less sure than usual."]}, "run_times": ["a search by a learned potential (OrbMol-v2, with a cheap continuum), with single points by B3LYP-D4 in C-PCM water in PySCF, 3 runs (3 to 14 atoms): 18 to 107 s each on 8 vCPUs (AMD EPYC).", "relaxation of the likeliest forms by B3LYP-D4 in C-PCM water, in PySCF, 3 runs (3 to 11 atoms): 17 to 209 s each on 4 vCPUs (AMD EPYC).", "a search by a learned potential (OrbMol-v2, with a cheap continuum), with single points and forces by B3LYP-D4 in C-PCM water in PySCF (17 atoms): 186 s on 8 vCPUs (Intel Xeon).", "vibrations by B3LYP-D4 in C-PCM water, in PySCF, 4 runs (3 to 11 atoms): 5 to 234 s each on 4 vCPUs (AMD EPYC, Intel Xeon).", "def2-TZVPD single points in PySCF, in four functionals in SMD water, and in ωB97M-V also in C-PCM and a vacuum, 13 runs (3 to 20 atoms): 11 to 747 s each on 4 vCPUs (AMD EPYC, Intel Xeon).", "a search for forms with more bound waters by a learned potential (OrbMol-v2, with a cheap continuum), with single points by B3LYP-D4 in C-PCM water in PySCF, 2 runs (17 to 23 atoms): 71 to 78 s each on 8 vCPUs (AMD EPYC).", "a search of outer waters by a learned potential (OrbMol-v2, with a cheap continuum), 9 runs (44 to 56 atoms): 428 to 1,046 s each on 32 vCPUs (AMD EPYC, Intel Xeon).", "relaxation with outer waters by B3LYP-D4 in C-PCM water, in PySCF, 15 runs (44 to 56 atoms): 342 to 2,049 s each on 16 vCPUs (AMD EPYC, Intel Xeon).", "a search of outer waters by a learned potential (OrbMol-v2, with a cheap continuum), with a closed-shell stand-in for the centre, 6 runs (44 to 56 atoms): 882 to 1,697 s each on 32 vCPUs (AMD EPYC).", "def2-TZVPD single points in PySCF, in three functionals in SMD water, 8 runs (44 to 50 atoms): 561 to 1,231 s each on 16 vCPUs (AMD EPYC, Intel Xeon).", "vibrations with outer waters by B3LYP-D4 in C-PCM water, in PySCF, 7 runs (44 to 50 atoms): 1,294 to 2,215 s each on 32 vCPUs (AMD EPYC, Intel Xeon).", "a search by a learned potential (OrbMol-v2, with a cheap continuum), with single points and forces by B3LYP-D4 in C-PCM water in PySCF (23 atoms): 453 s on 16 vCPUs (AMD EPYC).", "relaxation of the likeliest forms by B3LYP-D4 in C-PCM water, in PySCF (20 atoms): 1,250 s on 8 vCPUs (AMD EPYC).", "vibrations by B3LYP-D4 in C-PCM water, in PySCF, 2 runs (14 to 20 atoms): 193 to 528 s each on 16 vCPUs (Intel Xeon).", "def2-TZVPD single points in PySCF, in three functionals in SMD water (56 atoms): 1,495 s on 32 vCPUs (AMD EPYC)."]}